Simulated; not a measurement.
{"material": "HfO2 with N on 3.12% of the anion sites and F on 3.12% of the anion sites, stress-free", "series": ["Fluorite oxides with 2 N on anion sites and 2 F on anion sites, in a cell of 32 formula units, stress-free: the host changes", "HfO2 with n N on anion sites and n F on anion sites, in a cell of 32 formula units, stress-free: the number n changes", "HfO2 with 2 N on anion sites and 2 X on anion sites, in a cell of 32 formula units, stress-free: the element X changes"], "method": "Plane-wave PAW DFT in our DFT code, with static nuclei, in a neutral periodic cell of 32 formula units, Hf32O60N2F2. Structures were searched with the learned potential PET-MAD, which also proposed the steps, and relaxed on r²SCAN+rVV10's forces at the k-point (¼, ¼, ¼). Values in r²SCAN, PBEsol and LDA are each relaxed again in that functional, on its own lattice, and HSE06's are single points on the r²SCAN+rVV10 structures. Energies, gaps and charges are taken on four k-points that include Γ, after a search for lower electronic states, which also tries spin in the main method, and in the others if the gap is narrow. A gap is between the last filled and the first empty level there, a defect's included. The smooth cutoff is centred at 570 eV, or 510 eV in HSE06. The cell's edges are free and its angles held. The polar phase's long axis is a, its polar and spacer layers alternate along b, and its polar axis is c. Space groups are those of the pure oxides. The starting state was tested for a plateau by relaxing its atoms further, towards 0.001 eV/Å, and then its cell if they moved, and any fall of over 0.5 meV per formula unit was kept. The reversed states and any minimum on a route weren't tested so. Coordinations are Hoppe's effective ones, with their weighted bond lengths. The dopants' and vacancies' sites aren't searched again in the reversed state, so it can differ in energy. Uniform reversal is a climbing elastic band on which the rows of anions along c are held in step, as is the ions' net shift along a and b. The atoms are otherwise free. A barrier is its top over the starting state. That top wasn't tested for a second unstable direction, so a lower way may lie beside it. The polarisation is half the charge that a reversal moves along c, by Berry phases. Those phases, and the images' and the reversed state's energies, are at (¼, ¼, ¼). The steepest slope is the field along c at which the band's own path would run downhill throughout. Nothing is relaxed in a field, so it only estimates the intrinsic coercive field. Real films switch by nuclei and moving walls, at lower fields. The free path holds no atoms, and its barrier depends on the cell's size. It was searched with PET-MAD, on which its way between the saddles rests. The other methods have only the saddle that is highest in the main one.", "known_errors": ["The checks against measurements give mean differences, for r²SCAN+rVV10 unless another method is named. Our marks were set beforehand. A value's is in brackets, and changes between compositions or stresses have to be within 50% of their size, with 80% going the right way.", "The polarisation by the tetragonal route, against spontaneous ones inferred from Y-doped HfO2 films: 12% off on 3 values (mark 20%). This met our marks.", "That polarisation, against √3 times the remanent one of (111) HfO2 films with Ce, Y or Zr: 2.1 times as large on 5 values (mark 20%); the changes are 46% off; 2 of 2 go the right way. This missed our marks. A remanent value counts only the part of a film that is polar and switches.", "The steepest slope of a uniform reversal's energy against its polarisation, on the route where it's least, against the coercive fields along c of (111) HfO2 films with Ce, Y or Zr: 7.7 times as large on 5 values (mark 50%). This missed our marks. Films switch by nuclei and moving walls.", "Barriers have no measured values. Other dopants weren't checked, nor the effects of vacancies or strain.", "VASP's r²SCAN+rVV10 differs by 4% on 22 barriers (of 74 meV per formula unit on average).", "In undoped crystals, on 24 barriers (of 106 meV per formula unit on average), the differences from the RPA are 5% for r²SCAN+rVV10, 7% for r²SCAN, 5% for PBEsol, 9% for LDA and 12% for HSE06.", "The free path is searched twice, the second time harder, and the lower sound one is kept. ", "Our DFT code warns that the Berry phases' mesh is coarse, but 2×2×4 k-points changed 15 polarisations by 0.3% at most.", "Another quasi-random arrangement of the dopants changed 48 uniform barriers by 11% on average, and 37 meV per formula unit at most."], "doubts": ["Some of these results are doubtful; see the notes after them."], "starting_state": {"r²SCAN+rVV10": {"a_b_c_A": [5.232, 5.026, 5.06], "volume_per_cation_site_A3": 33.26, "by_element": {"Hf": {"coordination": 6.8, "bond_A": 2.134, "bader_charge_e": 2.72}, "N": {"coordination": 4.0, "bond_A": 2.117, "bader_charge_e": -1.74}, "O": {"coordination": 3.4, "bond_A": 2.131, "bader_charge_e": -1.37}, "F": {"coordination": 2.9, "bond_A": 2.23, "bader_charge_e": -0.82}}, "mean_anion_shifts_from_fluorite_A": {"tetragonal_along_a": 0.347, "polar_along_c": 0.281, "antipolar_along_c": 0.281}}, "gap_eV": {"r²SCAN+rVV10": 4.61, "HSE06": 5.66}}, "uniform_reversal": {"by the tetragonal structure": {"motion": "The threefold oxygens go back through their fluorite sites, and the same layers end polar.", "barrier_meV_per_formula_unit": {"r²SCAN+rVV10": 87.1, "r²SCAN": 84.8, "PBEsol": 81.5, "LDA": 81.7, "HSE06": 81.6}, "polarisation_uC_per_cm2": {"r²SCAN+rVV10": 50.9, "r²SCAN": 49.5, "PBEsol": 51.5, "LDA": 53.7}, "steepest_slope_as_a_field_there_and_back_MV_per_cm": {"r²SCAN+rVV10": [20.9, 21.1], "r²SCAN": [18.9, 19.0], "PBEsol": [20.6, 20.6], "LDA": [20.9, 20.9]}, "reversed_state's_energy_meV_per_formula_unit": {"r²SCAN+rVV10": -0.1, "r²SCAN": -0.1, "PBEsol": -0.1, "LDA": -0.1}, "r²SCAN+rVV10": {"tetragonal_minimum": "a distorted one, in which only 50% of the Hf and Zr that could have eight bonds keep them", "anions'_mean_travel_against_the_cations_A": 0.562, "effective_charge_of_an_anion_over_that_travel_e": -1.88, "images": {"charge_switched_uC_per_cm2": [0.0, 6.9, 14.2, 23.3, 34.7, 43.1, 51.1, 59.0, 67.4, 78.7, 87.7, 95.0, 101.9], "energy_meV_per_formula_unit": [0.0, 13.7, 44.6, 75.5, 87.1, 81.5, 75.1, 81.4, 87.1, 75.4, 44.8, 13.7, -0.1], "largest_force_left_eV_per_A": 0.05}}, "top": {"r²SCAN+rVV10": {"a_b_c_A": [5.202, 5.061, 5.073], "volume_per_cation_site_A3": 33.39, "by_element": {"Hf": {"coordination": 6.4, "bond_A": 2.127, "bader_charge_e": 2.73}, "N": {"coordination": 3.8, "bond_A": 2.127, "bader_charge_e": -1.75}, "O": {"coordination": 3.2, "bond_A": 2.125, "bader_charge_e": -1.37}, "F": {"coordination": 2.8, "bond_A": 2.212, "bader_charge_e": -0.82}}, "mean_anion_shifts_from_fluorite_A": {"tetragonal_along_a": 0.298, "polar_along_c": 0.085, "antipolar_along_c": 0.068}}, "gap_eV": {"r²SCAN+rVV10": 4.86, "HSE06": 5.93}}}, "with the layers changing roles": {"motion": "The spacer layers turn polar as the polar ones turn into spacers. Halfway is the Pbcn structure, or the tetragonal one where the antipolar shift vanishes.", "barrier_meV_per_formula_unit": {"r²SCAN+rVV10": 109.1, "r²SCAN": 85.2, "PBEsol": 105.5, "HSE06": 75.5}, "HSE06_along_the_band": {"about": "The r²SCAN+rVV10 top is image 8, where the start is 0. HSE06 was run on each inner image whose r²SCAN+rVV10 energy over the start is positive and exceeds 80% of HSE06's at that top, and its highest counts as its top. Its own path wasn't relaxed.", "energy_by_image_meV_per_formula_unit": {"3": 52.5, "4": 48.4, "5": 36.1, "6": 35.2, "7": 53.3, "8": 71.7, "9": 75.5, "10": 68.2, "11": 55.6}}, "another_way": "In r²SCAN+rVV10 this band keeps an antipolar shift halfway, as the Pbcn structure does. A second band to the same state, begun by the tetragonal structure, has a barrier of 98.2 meV per formula unit. So this route's other values aren't for the lowest way to that state.", "polarisation_uC_per_cm2": {"r²SCAN+rVV10": 50.7, "r²SCAN": 48.8, "PBEsol": 50.9, "LDA": 53.4}, "steepest_slope_as_a_field_there_and_back_MV_per_cm": {"r²SCAN+rVV10": [17.7, 10.7], "r²SCAN": [17.0, 7.9], "PBEsol": [17.0, 9.8]}, "reversed_state's_energy_meV_per_formula_unit": {"r²SCAN+rVV10": 52.6, "r²SCAN": 51.5, "PBEsol": 52.7, "LDA": 54.5}, "no_field": "In LDA the band takes another way, or is too irregular for one.", "antipolar_shift_near_halfway_A": {"r²SCAN+rVV10": 0.35, "r²SCAN": 0.36, "PBEsol": 0.35, "LDA": 0.04}, "r²SCAN+rVV10": {"anions'_mean_travel_against_the_cations_A": 0.545, "effective_charge_of_an_anion_over_that_travel_e": -1.93, "images": {"charge_switched_uC_per_cm2": [0.0, 9.8, 20.8, 31.0, 40.1, 46.1, 51.9, 56.3, 63.2, 72.0, 81.1, 91.9, 101.4], "energy_meV_per_formula_unit": [0.0, 17.0, 56.0, 85.8, 94.5, 91.6, 92.3, 102.4, 109.2, 102.8, 85.2, 62.7, 52.6], "largest_force_left_eV_per_A": 0.07}}, "top": {"r²SCAN+rVV10": {"a_b_c_A": [5.471, 5.014, 5.118], "volume_per_cation_site_A3": 35.1, "by_element": {"Hf": {"coordination": 5.8, "bond_A": 2.09, "bader_charge_e": 2.73}, "N": {"coordination": 3.4, "bond_A": 2.099, "bader_charge_e": -1.77}, "O": {"coordination": 2.9, "bond_A": 2.087, "bader_charge_e": -1.37}, "F": {"coordination": 2.9, "bond_A": 2.231, "bader_charge_e": -0.82}}, "mean_anion_shifts_from_fluorite_A": {"tetragonal_along_a": 0.455, "polar_along_c": -0.065, "antipolar_along_c": 0.288}}, "gap_eV": {"r²SCAN+rVV10": 4.93, "HSE06": 5.96}}}, "across the cation planes": {"motion": "The threefold oxygens go on through a plane of cations, by the Pbcm structure. That moves charge the opposite way to the other two routes.", "barrier_meV_per_formula_unit": {"r²SCAN+rVV10": 165.3, "r²SCAN": 176.8, "PBEsol": 163.6, "LDA": 161.7, "HSE06": 191.9}, "polarisation_uC_per_cm2": {"r²SCAN+rVV10": 67.0, "r²SCAN": 67.9, "PBEsol": 66.5, "LDA": 66.4}, "steepest_slope_as_a_field_there_and_back_MV_per_cm": {"r²SCAN+rVV10": [19.9, 19.1], "r²SCAN": [20.3, 19.9], "PBEsol": [20.2, 20.2], "LDA": [21.1, 20.9]}, "reversed_state's_energy_meV_per_formula_unit": {"r²SCAN+rVV10": 11.8, "r²SCAN": 11.8, "PBEsol": 11.1, "LDA": 11.2}, "r²SCAN+rVV10": {"anions'_mean_travel_against_the_cations_A": 0.703, "effective_charge_of_an_anion_over_that_travel_e": -1.98, "images": {"charge_switched_uC_per_cm2": [0.0, 8.1, 18.8, 32.7, 50.7, 72.1, 87.6, 101.9, 115.1, 125.9, 134.0], "energy_meV_per_formula_unit": [0.0, 11.1, 47.5, 103.8, 152.9, 165.3, 151.2, 109.4, 58.4, 22.5, 11.8], "largest_force_left_eV_per_A": 0.07}}, "top": {"r²SCAN+rVV10": {"a_b_c_A": [5.245, 4.946, 5.025], "volume_per_cation_site_A3": 32.58, "by_element": {"Hf": {"coordination": 6.3, "bond_A": 2.121, "bader_charge_e": 2.71}, "N": {"coordination": 4.0, "bond_A": 2.095, "bader_charge_e": -1.71}, "O": {"coordination": 3.1, "bond_A": 2.111, "bader_charge_e": -1.36}, "F": {"coordination": 2.6, "bond_A": 2.212, "bader_charge_e": -0.82}}, "mean_anion_shifts_from_fluorite_A": {"tetragonal_along_a": 0.379, "polar_along_c": 0.658, "antipolar_along_c": 0.654}}, "gap_eV": {"r²SCAN+rVV10": 4.32, "HSE06": 5.33}}}}, "easiest_uniform_route": {"r²SCAN+rVV10": "by the tetragonal structure", "r²SCAN": "by the tetragonal structure or with the layers changing roles (within 2 meV)", "PBEsol": "by the tetragonal structure", "HSE06": "with the layers changing roles", "note": "r²SCAN+rVV10 counts the second band with the layers changing roles. The other methods have only the first bands."}, "lowest_free_path_found": {"search": "PET-MAD relaxed 14 paths, towards 3 reversed states. The one that was kept, by its r²SCAN+rVV10 top, began as the route across the cation planes, taken by single rows of oxygen. It has 4 high summits in PET-MAD, of which r²SCAN+rVV10 refined 2. No path began from the second, lower band with the layers changing roles, which might have led to a lower one.", "barrier_meV_per_formula_unit": {"r²SCAN+rVV10": 62.8, "r²SCAN": 66.2, "PBEsol": 60.9, "LDA": 61.4, "HSE06": 70.8}, "r²SCAN+rVV10": {"barrier_eV_per_cell": 2.01, "barrier_over_the_lowest_uniform_one": 0.72, "rows_of_oxygen_at_the_top": {"under a fifth of the way": 0, "on their way": 2, "over four fifths of the way": 6}}, "top": {"r²SCAN+rVV10": {"a_b_c_A": [5.226, 5.0, 5.062], "volume_per_cation_site_A3": 33.07, "by_element": {"Hf": {"coordination": 6.7, "bond_A": 2.131, "bader_charge_e": 2.72}, "N": {"coordination": 3.9, "bond_A": 2.103, "bader_charge_e": -1.72}, "O": {"coordination": 3.4, "bond_A": 2.128, "bader_charge_e": -1.36}, "F": {"coordination": 2.5, "bond_A": 2.186, "bader_charge_e": -0.82}}, "mean_anion_shifts_from_fluorite_A": {"tetragonal_along_a": 0.312, "polar_along_c": 0.827, "antipolar_along_c": 0.824}}, "gap_eV": {"r²SCAN+rVV10": 4.49, "HSE06": 5.54}}}, "changes": {"from": "HfO2, stress-free", "the barrier to uniform reversal by the tetragonal structure, in meV per formula unit": {"r²SCAN+rVV10": 1.5, "r²SCAN": 0.2, "LDA": 2.8, "HSE06": 1.4, "methods_agree_on_the_sign": "too close to tell"}, "the barrier to uniform reversal with the layers changing roles, in meV per formula unit": {"r²SCAN+rVV10": 16.3, "r²SCAN": 19.7, "PBEsol": 15.2, "HSE06": 23.5, "methods_agree_on_the_sign": "yes among these, but there is no value in LDA"}, "the barrier to uniform reversal across the cation planes, in meV per formula unit": {"r²SCAN+rVV10": -2.4, "r²SCAN": -5.2, "PBEsol": -6.9, "LDA": -4.5, "HSE06": -8.2, "methods_agree_on_the_sign": "yes"}, "the barrier on the lowest free path found, in meV per formula unit": {"r²SCAN": 0.8, "PBEsol": 0.9, "HSE06": -0.5, "methods_agree_on_the_sign": "too close to tell"}, "the polarisation that reverses by the tetragonal structure, in μC/cm²": {"r²SCAN+rVV10": -3.0, "r²SCAN": -2.7, "PBEsol": -2.9, "LDA": -3.2, "methods_agree_on_the_sign": "yes"}, "the polarisation that reverses across the cation planes, in μC/cm²": {"r²SCAN+rVV10": -1.2, "r²SCAN": -1.4, "PBEsol": -1.2, "LDA": -1.0, "methods_agree_on_the_sign": "yes"}}, "r²SCAN+rVV10_structure_at_the_top_by_the_tetragonal_structure": {"cell_A": [[10.404, 0.0, 0.0], [0.0, 10.122, 0.0], [0.0, 0.0, 10.147]], "fractional_positions": {"Hf": "0.9978 0.0085 0.9980; 0.9951 0.9945 0.5065; 0.9933 0.2227 0.2493; 0.9908 0.2471 0.7562; 0.0154 0.4904 0.0215; 0.0147 0.5125 0.5228; 0.9842 0.7221 0.2693; 0.0060 0.7454 0.7681; 0.2504 0.0151 0.2776; 0.2443 0.0110 0.7684; 0.2475 0.2358 0.0305; 0.2537 0.2493 0.5189; 0.2560 0.4954 0.2690; 0.2546 0.4942 0.7708; 0.2482 0.7473 0.0200; 0.2493 0.7578 0.5180; 0.5056 0.0128 0.0124; 0.5106 0.0087 0.5157; 0.5080 0.2566 0.2591; 0.5055 0.2575 0.7580; 0.4999 0.5096 0.0098; 0.5015 0.5123 0.5127; 0.4837 0.7542 0.2703; 0.4855 0.7566 0.7739; 0.7373 0.9937 0.2569; 0.7419 0.9920 0.7612; 0.7557 0.2525 0.0087; 0.7550 0.2461 0.5104; 0.7416 0.5088 0.2498; 0.7446 0.5091 0.7507; 0.7567 0.7390 0.0006; 0.7624 0.7392 0.4992", "N": "0.1335 0.1085 0.1429; 0.8627 0.6005 0.3856", "O": "0.1045 0.1415 0.4012; 0.1494 0.1394 0.6495; 0.1014 0.1367 0.8889; 0.1001 0.3757 0.1718; 0.1701 0.4045 0.4274; 0.0958 0.3931 0.6743; 0.1716 0.3917 0.9257; 0.1448 0.6219 0.1534; 0.1067 0.6464 0.4060; 0.1523 0.6312 0.6506; 0.1023 0.6339 0.9039; 0.1519 0.8939 0.4028; 0.0892 0.8861 0.6485; 0.1523 0.8856 0.9021; 0.3960 0.1190 0.1510; 0.3594 0.1278 0.4019; 0.4000 0.1167 0.6511; 0.3515 0.1187 0.9031; 0.3516 0.3659 0.1475; 0.4147 0.3782 0.3900; 0.3507 0.3685 0.6469; 0.4143 0.3783 0.8865; 0.3954 0.6180 0.1451; 0.3513 0.6269 0.3971; 0.4018 0.6188 0.6487; 0.3504 0.6239 0.8971; 0.3146 0.8536 0.1792; 0.4038 0.8686 0.4222; 0.3318 0.8590 0.6760; 0.4043 0.8614 0.9285; 0.6454 0.1324 0.1323; 0.6042 0.1277 0.3842; 0.6525 0.1285 0.6329; 0.6031 0.1297 0.8817; 0.6010 0.3819 0.1289; 0.6703 0.3710 0.3782; 0.6005 0.3793 0.6295; 0.6648 0.3760 0.8784; 0.6399 0.6377 0.1286; 0.6020 0.6252 0.3781; 0.6491 0.6322 0.6263; 0.6036 0.6259 0.8789; 0.5701 0.8995 0.1691; 0.6533 0.8809 0.4077; 0.5822 0.8925 0.6677; 0.6513 0.8837 0.9101; 0.8840 0.1106 0.1244; 0.8512 0.1200 0.3755; 0.9007 0.1310 0.6230; 0.8522 0.1196 0.8769; 0.8490 0.3574 0.1630; 0.8487 0.3742 0.6469; 0.9181 0.3549 0.9152; 0.8909 0.6124 0.1276; 0.9011 0.6335 0.6396; 0.8567 0.6132 0.8809; 0.8272 0.8592 0.1406; 0.9030 0.8676 0.3802; 0.8382 0.8830 0.6239; 0.8973 0.8693 0.8816", "F": "0.0675 0.8537 0.1261; 0.9340 0.3452 0.4204"}}, "notes_on_the_results": {"doubts": ["In LDA the band with the layers changing roles doubles back, so its top (120.5 meV per formula unit) isn't counted as this route's barrier."]}, "run_times": ["tighter r²SCAN+rVV10 relaxations of the phases in our DFT code, 5 runs (96 atoms): 64 to 87 s each on 8 vCPUs (AMD EPYC 9755).", "one route's r²SCAN+rVV10 relaxations and elastic bands in our DFT code, with starts and steps from PET-MAD, 5 runs (96 atoms): 609 to 1,024 s each on 8 vCPUs (AMD EPYC 9755).", "a search for paths with PET-MAD, and its r²SCAN+rVV10 saddles in our DFT code, 2 runs (96 atoms): 774 to 1,619 s each on 16 vCPUs (AMD EPYC 9755, Intel Xeon 6975P-C).", "r²SCAN+rVV10 single points in our DFT code, with a search for lower electronic states and Bader charges (96 atoms): 2,628 s on 8 vCPUs (AMD EPYC 9755).", "the phases, bands and saddle relaxed again in r²SCAN, in our DFT code, with steps from PET-MAD (96 atoms): 2,027 s on 8 vCPUs (AMD EPYC 9755).", "tighter r²SCAN relaxations of the phases in our DFT code (96 atoms): 380 s on 8 vCPUs (AMD EPYC 9755).", "r²SCAN single points in our DFT code, with a search for lower electronic states (96 atoms): 1,040 s on 8 vCPUs (AMD EPYC 9755).", "the phases, bands and saddle relaxed again in PBEsol, in our DFT code, with steps from PET-MAD (96 atoms): 1,809 s on 8 vCPUs (AMD EPYC 9755).", "tighter PBEsol relaxations of the phases in our DFT code (96 atoms): 257 s on 8 vCPUs (AMD EPYC 9755).", "PBEsol single points in our DFT code, with a search for lower electronic states (96 atoms): 236 s on 8 vCPUs (AMD EPYC 9755).", "the phases, bands and saddle relaxed again in LDA, in our DFT code, with steps from PET-MAD (96 atoms): 2,914 s on 8 vCPUs (AMD EPYC 9755).", "tighter LDA relaxations of the phases in our DFT code (96 atoms): 230 s on 8 vCPUs (AMD EPYC 9755).", "LDA single points in our DFT code, with a search for lower electronic states (96 atoms): 233 s on 8 vCPUs (AMD EPYC 9755).", "HSE06 single points in our DFT code, with a search for lower electronic states, 2 runs (96 atoms): 82 to 86 s each on one H100.", "r²SCAN+rVV10 single points in our DFT code, with a search for lower electronic states and Berry phases (96 atoms): 2,689 s on 8 vCPUs (AMD EPYC 9755).", "r²SCAN single points in our DFT code, with a search for lower electronic states and Berry phases (96 atoms): 2,807 s on 8 vCPUs (AMD EPYC 9755).", "PBEsol single points in our DFT code, with a search for lower electronic states and Berry phases (96 atoms): 944 s on 8 vCPUs (AMD EPYC 9755).", "LDA single points in our DFT code, with a search for lower electronic states and Berry phases (96 atoms): 727 s on 8 vCPUs (AMD EPYC 9755).", "r²SCAN+rVV10 single points in our DFT code, with a search for lower electronic states (96 atoms): 275 s on 8 vCPUs (AMD EPYC 9755)."]}